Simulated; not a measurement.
{"formula": "Rb2W2O7", "space_group": "P2_1/c", "property": "infrared spectrum", "method": {"name": "r²SCAN, from the harmonic vibrations at Γ and the Born charges", "program": "dft", "known_error": "In our tests of r²SCAN on 200 measured infrared and Raman lines of 41 crystals, half of the frequencies were within 1.6% and nine in ten within 7%, soft ones worst, but no intensity was compared with a measurement."}, "notes": ["By symmetry, the optical modes are 15Ag + 15Bg, seen in Raman spectra alone; and 17Au + 16Bu, seen in infrared spectra alone.", "Only a few kinds of bond are examined in naming a mode's motion, so it may also stretch others.", "The lines are at their harmonic, transverse frequencies. Stability away from Γ wasn't calculated. Intensities are areas, averaged over directions and for a mole of the formula as it's written. A relative one has the largest as 100, and is null where symmetry forbids the line. Brackets give the direction of the field that is absorbed. Only the main shares of the kinetic energy are given.", "The values leave out spin–orbit coupling.", "The remaining notes are on the crystal's structure and ground state.", "The gap in r²SCAN is typically 20 to 30% too narrow, by our tests."], "caution": "Some of these results are doubtful; see the notes after them.", "structure": {"cell": {"a": 3.955, "b": 14.24, "c": 6.049, "beta": 90.43}, "sites": [["Rb", "4e", 0.4874, 0.172, 0.1717], ["W", "4e", 0.0575, 0.5622, 0.7837], ["O", "2a", 0, 0, 0], ["O", "4e", 0.006, 0.5779, 0.0871], ["O", "4e", 0.0054, 0.6794, 0.6948], ["O", "4e", 0.491, 0.0532, 0.7236]], "relaxed_in": "r²SCAN", "starting_structure": "a calculated one from the Materials Project"}, "values": {"infrared_active_lines": 33, "strongest_line_cm-1": 732, "its_intensity_km_per_mol": 3102, "total_intensity_km_per_mol": 11809, "highest_polar_longitudinal_frequency_cm-1": 921, "lines": [{"frequency_cm-1": 31, "symmetry": "Au (∥ b)", "relative_intensity": 0, "raman_active": false, "kinetic_energy": "W 66%, O 18%, Rb 17%"}, {"frequency_cm-1": 33, "symmetry": "Au (∥ b)", "relative_intensity": 0, "raman_active": false, "kinetic_energy": "W 64%, O 18%, Rb 18%"}, {"frequency_cm-1": 49, "symmetry": "Bu (⊥ b)", "relative_intensity": 0, "raman_active": false, "kinetic_energy": "W 67%, O 20%"}, {"frequency_cm-1": 72, "symmetry": "Ag", "relative_intensity": null, "raman_active": true, "kinetic_energy": "Rb 88%"}, {"frequency_cm-1": 74, "symmetry": "Ag", "relative_intensity": null, "raman_active": true, "kinetic_energy": "Rb 85%"}, {"frequency_cm-1": 77, "symmetry": "Bg", "relative_intensity": null, "raman_active": true, "kinetic_energy": "Rb 95%"}, {"frequency_cm-1": 80, "symmetry": "Bu (⊥ b)", "relative_intensity": 0, "raman_active": false, "kinetic_energy": "Rb 83%"}, {"frequency_cm-1": 81, "symmetry": "Au (∥ b)", "relative_intensity": 2, "raman_active": false, "kinetic_energy": "Rb 76%, W 16%"}, {"frequency_cm-1": 83, "symmetry": "Ag", "relative_intensity": null, "raman_active": true, "kinetic_energy": "Rb 93%"}, {"frequency_cm-1": 88, "symmetry": "Au (∥ b)", "relative_intensity": 0, "raman_active": false, "kinetic_energy": "Rb 78%, W 18%"}, {"frequency_cm-1": 91, "symmetry": "Bg", "relative_intensity": null, "raman_active": true, "kinetic_energy": "Rb 77%, W 20%"}, {"frequency_cm-1": 94, "symmetry": "Bu (⊥ b)", "relative_intensity": 1, "raman_active": false, "kinetic_energy": "Rb 74%, W 21%"}, {"frequency_cm-1": 97, "symmetry": "Bg", "relative_intensity": null, "raman_active": true, "kinetic_energy": "Rb 84%"}, {"frequency_cm-1": 99, "symmetry": "Bu (⊥ b)", "relative_intensity": 3, "raman_active": false, "kinetic_energy": "Rb 72%, W 20%"}, {"frequency_cm-1": 103, "symmetry": "Bg", "relative_intensity": null, "raman_active": true, "kinetic_energy": "W 58%, Rb 35%"}, {"frequency_cm-1": 106, "symmetry": "Ag", "relative_intensity": null, "raman_active": true, "kinetic_energy": "W 67%, Rb 25%"}, {"frequency_cm-1": 108, "symmetry": "Au (∥ b)", "relative_intensity": 0, "raman_active": false, "kinetic_energy": "Rb 84%"}, {"frequency_cm-1": 138, "symmetry": "Bg", "relative_intensity": null, "raman_active": true, "kinetic_energy": "W 78%, O 16%"}, {"frequency_cm-1": 138, "symmetry": "Ag", "relative_intensity": null, "raman_active": true, "kinetic_energy": "W 78%, O 16%"}, {"frequency_cm-1": 178, "symmetry": "Bu (⊥ b)", "relative_intensity": 14, "raman_active": false, "kinetic_energy": "O 94%"}, {"frequency_cm-1": 188, "symmetry": "Ag", "relative_intensity": null, "raman_active": true, "kinetic_energy": "W 50%, O 48%"}, {"frequency_cm-1": 190, "symmetry": "Au (∥ b)", "relative_intensity": 0, "raman_active": false, "kinetic_energy": "O 98%"}, {"frequency_cm-1": 192, "symmetry": "Bg", "relative_intensity": null, "raman_active": true, "kinetic_energy": "W 58%, O 40%"}, {"frequency_cm-1": 235, "symmetry": "Au (∥ b)", "relative_intensity": 0, "raman_active": false, "kinetic_energy": "O 86%"}, {"frequency_cm-1": 237, "symmetry": "Ag", "relative_intensity": null, "raman_active": true, "kinetic_energy": "O 81%, W 19%"}, {"frequency_cm-1": 237, "symmetry": "Bu (⊥ b)", "relative_intensity": 52, "raman_active": false, "kinetic_energy": "O 86%"}, {"frequency_cm-1": 243, "symmetry": "Bg", "relative_intensity": null, "raman_active": true, "kinetic_energy": "O 88%"}, {"frequency_cm-1": 266, "symmetry": "Ag", "relative_intensity": null, "raman_active": true, "kinetic_energy": "O 96%"}, {"frequency_cm-1": 273, "symmetry": "Bg", "relative_intensity": null, "raman_active": true, "kinetic_energy": "O 97%"}, {"frequency_cm-1": 274, "symmetry": "Bu (⊥ b)", "relative_intensity": 2, "raman_active": false, "kinetic_energy": "O 99%"}, {"frequency_cm-1": 276, "symmetry": "Au (∥ b)", "relative_intensity": 0, "raman_active": false, "kinetic_energy": "O 98%"}, {"frequency_cm-1": 302, "symmetry": "Bu (⊥ b)", "relative_intensity": 2, "raman_active": false, "kinetic_energy": "O 99%"}, {"frequency_cm-1": 303, "symmetry": "Au (∥ b)", "relative_intensity": 0, "raman_active": false, "kinetic_energy": "O 99%"}, {"frequency_cm-1": 309, "symmetry": "Ag", "relative_intensity": null, "raman_active": true, "kinetic_energy": "O 95%"}, {"frequency_cm-1": 310, "symmetry": "Bu (⊥ b)", "relative_intensity": 37, "raman_active": false, "kinetic_energy": "O 85%"}, {"frequency_cm-1": 310, "symmetry": "Au (∥ b)", "relative_intensity": 0, "raman_active": false, "kinetic_energy": "O 85%"}, {"frequency_cm-1": 311, "symmetry": "Bg", "relative_intensity": null, "raman_active": true, "kinetic_energy": "O 96%"}, {"frequency_cm-1": 336, "symmetry": "Ag", "relative_intensity": null, "raman_active": true, "kinetic_energy": "O 87%"}, {"frequency_cm-1": 337, "symmetry": "Bg", "relative_intensity": null, "raman_active": true, "kinetic_energy": "O 88%"}, {"frequency_cm-1": 347, "symmetry": "Bu (⊥ b)", "relative_intensity": 5, "raman_active": false, "kinetic_energy": "O 98%"}, {"frequency_cm-1": 348, "symmetry": "Au (∥ b)", "relative_intensity": 0, "raman_active": false, "kinetic_energy": "O 97%"}, {"frequency_cm-1": 368, "symmetry": "Au (∥ b)", "relative_intensity": 0, "raman_active": false, "kinetic_energy": "O 92%"}, {"frequency_cm-1": 369, "symmetry": "Bu (⊥ b)", "relative_intensity": 6, "raman_active": false, "kinetic_energy": "O 94%"}, {"frequency_cm-1": 383, "symmetry": "Ag", "relative_intensity": null, "raman_active": true, "kinetic_energy": "O 78%, W 22%"}, {"frequency_cm-1": 385, "symmetry": "Bg", "relative_intensity": null, "raman_active": true, "kinetic_energy": "O 77%, W 23%"}, {"frequency_cm-1": 425, "symmetry": "Au (∥ b)", "relative_intensity": 9, "raman_active": false, "kinetic_energy": "O 90%"}, {"frequency_cm-1": 444, "symmetry": "Bu (⊥ b)", "relative_intensity": 4, "raman_active": false, "kinetic_energy": "O 93%"}, {"frequency_cm-1": 504, "symmetry": "Ag", "relative_intensity": null, "raman_active": true, "kinetic_energy": "O 100%"}, {"frequency_cm-1": 507, "symmetry": "Bg", "relative_intensity": null, "raman_active": true, "kinetic_energy": "O 100%"}, {"frequency_cm-1": 598, "symmetry": "Au (∥ b)", "relative_intensity": 5, "raman_active": false, "kinetic_energy": "O 94%", "motion": "stretches W–O"}, {"frequency_cm-1": 600, "symmetry": "Bu (⊥ b)", "relative_intensity": 89, "raman_active": false, "kinetic_energy": "O 94%", "motion": "stretches W–O"}, {"frequency_cm-1": 700, "symmetry": "Ag", "relative_intensity": null, "raman_active": true, "kinetic_energy": "O 95%", "motion": "stretches W–O"}, {"frequency_cm-1": 702, "symmetry": "Bg", "relative_intensity": null, "raman_active": true, "kinetic_energy": "O 95%", "motion": "stretches W–O"}, {"frequency_cm-1": 730, "symmetry": "Au (∥ b)", "relative_intensity": 2, "raman_active": false, "kinetic_energy": "O 96%", "motion": "stretches W–O"}, {"frequency_cm-1": 732, "symmetry": "Bu (⊥ b)", "relative_intensity": 100, "raman_active": false, "kinetic_energy": "O 96%", "motion": "stretches W–O"}, {"frequency_cm-1": 738, "symmetry": "Ag", "relative_intensity": null, "raman_active": true, "kinetic_energy": "O 96%", "motion": "stretches W–O"}, {"frequency_cm-1": 742, "symmetry": "Bg", "relative_intensity": null, "raman_active": true, "kinetic_energy": "O 96%", "motion": "stretches W–O"}, {"frequency_cm-1": 789, "symmetry": "Au (∥ b)", "relative_intensity": 38, "raman_active": false, "kinetic_energy": "O 93%", "motion": "stretches W–O"}, {"frequency_cm-1": 844, "symmetry": "Bu (⊥ b)", "relative_intensity": 1, "raman_active": false, "kinetic_energy": "O 94%", "motion": "stretches W–O"}, {"frequency_cm-1": 891, "symmetry": "Ag", "relative_intensity": null, "raman_active": true, "kinetic_energy": "O 94%", "motion": "stretches W–O"}, {"frequency_cm-1": 900, "symmetry": "Au (∥ b)", "relative_intensity": 5, "raman_active": false, "kinetic_energy": "O 99%", "motion": "stretches W–O"}, {"frequency_cm-1": 905, "symmetry": "Bg", "relative_intensity": null, "raman_active": true, "kinetic_energy": "O 93%", "motion": "stretches W–O"}, {"frequency_cm-1": 913, "symmetry": "Bu (⊥ b)", "relative_intensity": 2, "raman_active": false, "kinetic_energy": "O 96%", "motion": "stretches W–O"}]}, "ground_state": {"method": "r²SCAN", "program": "dft", "energy_above_hull_meV_per_atom": 0, "magnetic_order": "none"}, "notes_on_the_results": {"notes": ["The second strongest line, at 600 cm⁻¹, is 89% as strong as the strongest, so a small error could make them change places.", "The Born charges, as means over directions and each element's atoms, are 1.33 for Rb, 6.52 for W and −2.24 for O. A line's dipole needn't follow from the mean Born charges, since their principal values run from 4.39 to 7.93 for W and from −6.48 to −0.69 for O.", "The remaining notes are on the crystal's structure and ground state.", "Learned potentials relaxed some other structures of this formula and put them higher, and DFT didn't calculate them, so one may still be lower."]}, "run_times": {"this_property": ["r²SCAN DFPT Γ-point phonons, permittivity and Born charges with their ground state (22 atoms, 24 k-points, further k-points of its own for the field's response): 3.6 min on 4 vCPUs (Intel Xeon 6975P-C)."]}}